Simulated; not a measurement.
{"fragment": "CH3NH2", "formula": "CH5N", "face": "CoSi(100)", "about": "Part of a network of reactions for the thermal atomic layer deposition of CoSi on itself. The slab was cut from the crystal at rev-vdW-DF2's lattice (a = 4.419 Å), and is 7.5 Å thick, with its lowest 50% of atoms held and Co and Si outermost. In rev-vdW-DF2 it had the lowest surface energy, by only 1 to 3%, of 29 endings of 6 low-index faces that aren't polar, each in its smallest cell, at chemical potentials midway between those of the film's equilibria with its two neighbouring solids. In rev-vdW-DF2's tests of this slab with Cl, CO and an adatom, a finer k-mesh than the energies' moved an energy of adsorption by up to 0.008 eV (0.5%), a wider cell (where the site was the same) by 0.005 eV (0.3%), and more held layers by 0.01 eV (0.7%), where the percentages are of those energies' mean size. The clean slab has no moment in rev-vdW-DF2, but r²SCAN+rVV10 has a magnetic state that is 20 meV an atom lower, which isn't used.", "method": "Plane-wave PAW DFT. rev-vdW-DF2 made the structures and vibrations, from starts that learned potentials proposed, and r²SCAN+rVV10, optB88-vdW and RPBE are single points on those structures. optB88-vdW is close kin to rev-vdW-DF2, so their agreement shows little, and RPBE has no dispersion, so it binds large fragments too weakly. A star marks what is adsorbed. Each fragment is alone in its cell on a clean face, where a film that grows is crowded and rough. Energies are electronic, with no zero-point energy unless they say so. The slab is Co48Si48, with its lowest 48 atoms held, in a cell of 1.17 nm² by 25 Å, with a dipole correction. Its k-mesh is 2×2 shifted for structures and 3×3 for energies, which are extrapolated from a Gaussian smearing of 0.2 eV. Each energy had a search for lower electronic states. rev-vdW-DF2's also tested for a magnet, and the other methods have spin only where it found one. Free molecules and solids were relaxed in rev-vdW-DF2 too, in cells and meshes of their own, and each method has one cutoff for them and the slab. Atoms count as bonded within 1.22 times the sum of their covalent radii plus 0.1 Å, and hollows of different stacking aren't told apart. Wavenumbers are with the slab held still, so by the reduced mass the stretch of a bond to one of its atoms is too low, by up to about half where that atom is much the lighter.", "search": "The learned potential PET-MAD relaxed 40 starts, which were made by docking it at random sites. It then tried 16 changes to the lowest. Another learned potential relaxed 96 more starts. DFT relaxed 3 of the proposed structures.", "known_errors": ["Against 9 binding energies of H, O and small molecules on Ru, Rh and Ir, derived from measurements, the mean absolute error was 0.33 eV (29% of the mean size) in rev-vdW-DF2, 0.49 (43%) in r²SCAN+rVV10, 0.33 (29%) in optB88-vdW and 0.29 (25%) in RPBE. In rev-vdW-DF2, all of them were too strong. RPBE's error is mostly that of NH₃ and two alkanes, which it binds too weakly or not at all. In rev-vdW-DF2, 7 differences between them of over 0.2 eV (0.61 on average) were 25% off, and 100% had the right sign. So rev-vdW-DF2 missed our pass mark (0.2 eV and 25%, with differences under 50% off and 85% right in sign). Trends between faces are barely tested. No measured case had a halogen, a precursor or a large ligand, or was on Mo or a compound.", "A random 75 early fragments were searched again, about three times as hard and from another seed. In rev-vdW-DF2 that found a state over 0.1 eV lower (3% of a mean formation energy) in 6 of them, by at most 0.8 eV. The larger ones among them had had about 50 to 65 starts on PET-MAD, where later ones have 112."], "adsorption_energy_eV": {"reaction": "CH3NH2(g) → CH3NH2*", "rev-vdW-DF2": -1.45, "r²SCAN+rVV10": -1.61, "optB88-vdW": -1.45, "RPBE": -0.83, "range": "0.78 eV, 58% of their mean size (0.16 eV without RPBE)", "signs": "agree"}, "formation_energy_eV": {"reaction": "CH4(g) + NH3(g) → CH3NH2* + H2(g)", "rev-vdW-DF2": -0.41, "r²SCAN+rVV10": -0.46, "optB88-vdW": -0.42, "RPBE": 0.33, "range": "0.79 eV, 195% of their mean size (0.05 eV without RPBE)", "signs": "differ, but only by RPBE's"}, "desorption": {"about": "Whole, by detailed balance with an ideal gas, assuming that every collision sticks with no barrier, on 15 sites a nm². It may react sooner. The adsorbate's atoms vibrate harmonically on a rigid slab, with imaginary modes and those under 50 cm⁻¹ raised to that, which understates the entropy of what is loosely bound.", "°C": [200, 300, 400], "rev-vdW-DF2_zero_point_change_on_adsorbing_eV": 0.1, "free_energy_of_adsorption_at_10_Pa_eV": {"rev-vdW-DF2": [-0.16, 0.09, 0.33], "r²SCAN+rVV10": [-0.32, -0.07, 0.17], "optB88-vdW": [-0.16, 0.08, 0.33], "RPBE": [0.46, 0.71, 0.95]}, "log10_rate_constant_per_s": {"rev-vdW-DF2": [2.4, 4.9, 6.6], "r²SCAN+rVV10": [0.7, 3.5, 5.4], "optB88-vdW": [2.4, 4.9, 6.6], "RPBE": [9.0, 10.3, 11.2], "range": [8.3, 6.8, 5.8], "range_without_RPBE": [1.7, 1.4, 1.2]}}, "in_rev-vdW-DF2": {"bonded": "N to 1 Co", "bonds_to_the_slab_Å": {"N5–Co(s)": [2.02]}, "own_bonds_Å": {"C1–H2": 1.1, "C1–H3": 1.1, "C1–H4": 1.1, "C1–N5": 1.48, "N5–H6": 1.03, "N5–H7": 1.03}, "bader_charge_e": 0.13, "bader_charges_e": {"C1": 0.31, "H2": 0.03, "H3": 0.01, "H4": 0.03, "N5": -0.98, "H6": 0.37, "H7": 0.37}, "work_function_eV": {"clean": 4.79, "with_it": 4.0}, "d_band_centre_of_the_bonded_atoms_when_clean_eV": -1.05, "largest_move_of_a_slab_atom_Å": 0.13, "wavenumbers_cm-1": "60 76 129 210 236 377 601 975 988 1005 1183 1295 1402 1444 1449 1586 2939 3014 3037 3328 3391", "poses_and_their_eV_above_it_on_the_structures_mesh": [["N to 1 Co", 0.0], ["N to 1 Co", 0.05]], "structure_Å": "C1 0.00 0.00 2.99; H2 0.18 -1.07 2.85; H3 0.22 0.28 4.03; H4 -1.06 0.20 2.77; N5 0.84 0.76 2.03; H6 1.83 0.59 2.23; H7 0.69 1.76 2.15; Co(s) 0.59 0.40 0.05"}, "run_times": ["a search for a fragment's poses with the learned potential PET-MAD (103 atoms): 256 s on 16 vCPUs (AMD EPYC).", "relaxations with a learned potential, and not DFT (103 atoms): 18 s on one shared H100.", "rev-vdW-DF2 relaxation of a slab, 4 runs (96 to 103 atoms): 26 to 375 s each on 16 vCPUs (AMD EPYC).", "rev-vdW-DF2 single point on a slab, with a search for lower electronic states, 3 runs (96 to 103 atoms): 18 to 740 s each on 16 vCPUs (AMD EPYC).", "r²SCAN+rVV10 single point on a slab, with a search for lower electronic states, 2 runs (96 to 103 atoms): 172 to 173 s each on 16 vCPUs (AMD EPYC).", "optB88-vdW single point on a slab, with a search for lower electronic states, 2 runs (96 to 103 atoms): 42 to 81 s each on 16 vCPUs (AMD EPYC).", "RPBE single point on a slab, with a search for lower electronic states, 2 runs (96 to 103 atoms): 36 to 118 s each on 16 vCPUs (AMD EPYC, Intel Xeon).", "rev-vdW-DF2 force constants of an adsorbate by finite differences in the DFT code, 2 runs (103 atoms): 406 to 642 s each on 16 vCPUs (AMD EPYC)."]}